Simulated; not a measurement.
{"formula": "Mg2PaNpO8", "space_group": "Cmmm", "property": "relaxed structure and formation energy", "method": {"name": "r²SCAN", "program": "dft", "known_error": "On compounds of Pa to Cm in our tests, with or without rVV10, it missed over 50 measured formation enthalpies by 0.07 to 0.08 eV per atom and 147 volumes by 2.2% on average."}, "notes": ["A learned potential took the relaxation's first steps, and DFT finished it. No distortion of lower symmetry was looked for, except any that an order of spins or orbitals brings, so the crystal may be unstable against one.", "The values with spin–orbit coupling rest on a further run, with no atom moved. All the others leave it out. With Pa to Cm we haven't tested the coupling's effect on the formation energy against measurement, and it can differ much between functionals and between programs.", "The hull is built from a list of measured and predicted phases of these elements, in the same method. Most of those were relaxed by a learned potential and then loosely by DFT, which in a few left the potential's cell as it was.", "In our tests the cohesive energies of Th to Cm missed by up to 1 eV per atom.", "A label such as O1 counts that element's sites, in the structure's order.", "The formation energy is relative to hcp Mg, tetragonal Pa, α-Np and O₂ molecules.", "Our list of phases has no other structure of this formula, so none was compared.", "Few compounds of Pa have been made, so a missing competing phase is likelier than usual.", "Protactinium and neptunium have no stable isotopes, so this crystal is radioactive.", "Where empty 5f levels set the gap, that in r²SCAN can be far narrower than a hybrid functional's, and we haven't tested it against measurement.", "With spin–orbit coupling a gap in r²SCAN is usually too narrow, so it needn't be nearer the real one than the gap without."], "caution": "Some of these results are doubtful; see the notes after them.", "structure": {"cell": {"a": 6.605, "b": 6.609, "c": 6.99}, "sites": [["Mg", "4k", 0, 0, 0.2409], ["Pa", "2b", 0.5, 0, 0], ["Np", "2c", 0.5, 0, 0.5], ["O", "4g", 0.1945, 0, 0], ["O", "4h", 0.211, 0, 0.5], ["O", "8n", 0, 0.3055, 0.2682]], "relaxed_in": "r²SCAN", "before_relaxation": {"source": "a calculated one from the Alexandria database", "space_group": "Cmmm", "cell": {"a": 6.682, "b": 6.706, "c": 7.011}, "sites": [["Mg", "4k", 0, 0, 0.2417], ["Pa", "2b", 0.5, 0, 0], ["Np", "2c", 0.5, 0, 0.5], ["O", "4g", 0.1955, 0, 0], ["O", "4h", 0.2099, 0, 0.5], ["O", "8n", 0, 0.3073, 0.2679]]}}, "values": {"formation_energy_eV_per_atom": -3.084, "energy_above_hull_meV_per_atom": 58, "cohesive_energy_eV_per_atom": 6.16, "band_gap_eV": 0.64, "gap_is_direct": false, "least_direct_gap_eV": 0.66, "density_g_per_cm3": 7.02, "volume_Å3_per_atom": 12.71, "magnetic_order": "none", "formation_energy_with_spin_orbit_eV_per_atom": -3.124, "band_gap_with_spin_orbit_eV": 0.52, "least_direct_gap_with_spin_orbit_eV": 0.53, "dimensions_of_bonding": 3, "is_polar": false, "nearest_neighbours_Å": {"Np–O": 1.91, "Pa–O": 2.02, "Mg–O": 2.03}, "neighbours": {"Mg": "6 O (2 at 2.03, 2 at 2.12 and 2 at 2.29 Å) [MgO₆ octahedron, uneven bonds, angles 75 to 105°]", "Pa": "6 O (2 at 2.02 and 4 at 2.27 Å, the nearest two 180° apart) [PaO₆ octahedron, uneven bonds, angles 69 to 111°]", "Np": "6 O (2 at 1.91 and 4 at 2.07 Å) [NpO₆ octahedron, angles 77 to 103°]", "O1": "1 Pa at 2.02 Å and 2 Mg at 2.12 Å", "O2": "1 Np at 1.91 Å and 2 Mg at 2.29 Å", "O3": "1 Mg at 2.03 Å, 1 Np at 2.07 Å and 1 Pa at 2.27 Å"}, "shortest_distances_of_other_pairs_Å": {"Mg–Mg": 3.37, "Pa–Np": 3.5, "Mg–Pa": 3.71, "Mg–Np": 3.77}, "lowest_mixture_of_other_formulas": [{"formula": "MgNpO4", "space_group": "Cmmm", "share_of_atoms": 0.5, "formation_energy_eV_per_atom": -3.034, "structure_is_by_analogy": true}, {"formula": "MgPa2O6", "space_group": "C2/c", "share_of_atoms": 0.375, "formation_energy_eV_per_atom": -3.667, "structure_is_from": "our own calculations"}, {"formula": "MgO", "space_group": "Fm-3m", "share_of_atoms": 0.083, "formation_energy_eV_per_atom": -2.973, "structure_is_from": "the Materials Project"}, {"formula": "O2", "space_group": "C2/m", "share_of_atoms": 0.042, "formation_energy_eV_per_atom": -0.028, "structure_is_from": "the Materials Project"}], "energy_above_that_mixture_meV_per_atom": 58}, "notes_on_the_results": {"notes": ["With a gap as narrow as this crystal's, r²SCAN can put the wrong valley lowest, as it does in Ge.", "Through its 6 O, Mg shares edges with 2 Mg, and corners with 4 Pa and 4 Np. Through its 6 O, Pa shares edges with 2 Np, and corners with 8 Mg. Through its 6 O, Np shares edges with 2 Pa, and corners with 8 Mg.", "No moments survive from a start with parallel spins.", "The band gap is indirect, from a point near k = (0, 0.38, 0) to the zone-boundary point k = (0, 1, 0). The least direct gap lies at the zone-boundary point k = (0, 1, 0). Here k is in the reciprocal axes of the conventional cell.", "Spin–orbit coupling changes the gap by at most a third, and on average narrows the direct gaps by under a third of the least one, so the bands are taken not to be inverted by it."]}, "run_times": {"relaxation_and_ground_state": ["The learned potential PET-OMat, first guess at the structure, which DFT may not use (12 atoms): 8 s on 4 vCPUs (AMD EPYC).", "r²SCAN single point, 3 runs (12 atoms): from 14 s (256 k-points) to 25 s (72 k-points) on 4 vCPUs, summing to 59 s.", "r²SCAN single point (12 atoms, 72 k-points, spin-polarised): 36 s on 16 vCPUs (Intel Xeon).", "r²SCAN relaxation (12 atoms, 108 k-points, 9 steps): 34 s on 4 vCPUs (AMD EPYC).", "r²SCAN single point with band energies (12 atoms, 150 k-points, bands at 145 k-points): 14 s on 16 vCPUs (Intel Xeon).", "r²SCAN single point with band energies (12 atoms, 150 k-points, bands at 11 k-points): 10 s on 4 vCPUs (AMD EPYC).", "r²SCAN+SOC single point with band energies, 2 runs (12 atoms, 72 k-points): 29 s (bands at 13 k-points) and 2.6 min (with a search for the band edges over many further k-points) on 16 vCPUs (Intel Xeon).", "Together these used 71 vCPU-minutes."]}}